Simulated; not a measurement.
{"formula": "CeEuB8", "space_group": "Cmmm", "property": "plasma frequency and Fermi velocity", "method": {"name": "r²SCAN", "program": "The DFT code and BoltzTraP2 26.3.1", "known_error": "In our tests on 28 metals, its plasma frequencies missed the measured ones by 13% in the median and were mostly too high, most of all in the magnets Fe and FeSn, at 1.7 and 2.6 times the measured."}, "notes": ["BoltzTraP2 interpolated the bands from 425 irreducible k-points. The sums over the Fermi surface are at 300 K, without spin–orbit coupling. The plasma frequency is Drude's, unscreened. All electrons are taken to have one mean free path λ, which isn't calculated. Correlations that make electrons heavier are left out.", "These are the figures of the magnetic order that is given, and can change much with that order.", "Where Ce's 4f states lie at the Fermi level, their correlation can make the real velocity and plasma frequency far lower.", "The remaining notes are on the crystal's structure and ground state.", "r²SCAN leaves the 4f electron of trivalent Ce at the Fermi level, which can make an insulator a metal. A partly filled 4f shell has several states in r²SCAN, and a calculation can end in one that is up to 0.1 eV per atom above the lowest. r²SCAN puts Eu's filled 4f levels too high, which narrows the gap of a compound of divalent Eu or closes it, and its volume can be 5% too small. It also binds trivalent Eu too weakly, by about 0.6 eV for each Eu atom beyond its usual error, in our test against measurement.", "r²SCAN can choose the wrong magnetic order in a metal."], "structure": {"cell": {"a": 10.163, "b": 10.173, "c": 4.086}, "sites": [["Ce", "4g", 0.1859, 0, 0], ["Eu", "4i", 0, 0.3154, 0], ["B", "4h", 0.4109, 0, 0.5], ["B", "4j", 0, 0.0872, 0.5], ["B", "8m", 0.25, 0.25, 0.2032], ["B", "8q", 0.1437, 0.1814, 0.5], ["B", "8q", 0.1819, 0.3571, 0.5]], "relaxed_in": "r²SCAN", "starting_structure": "a guess, made by putting other elements into another crystal's structure, and relaxing or resizing it with learned potentials"}, "values": {"plasma_frequency_eV": 1.47, "rms_fermi_velocity_1e5_m_per_s": 1.71, "resistivity_times_mean_free_path_1e-16_ohm_m2": 43.0, "lowest_plasma_frequency_eV": 1.18, "highest_plasma_frequency_eV": 1.91, "resistivity_times_mean_free_path_along_best_axis_1e-16_ohm_m2": 27.4, "resistivity_times_mean_free_path_along_worst_axis_1e-16_ohm_m2": 60.2}, "ground_state": {"method": "r²SCAN", "program": "dft", "energy_above_hull_meV_per_atom": 0, "magnetic_order": "antiferromagnetic"}, "notes_on_the_results": {"notes": ["The plasma frequency is 1.91 eV along c, 1.20 along a and 1.18 along b, with a root mean square of 1.47. On their own k-mesh, these sums have 0.30 states per eV and atom at the Fermi level.", "The resistivity times λ is 27.4 × 10⁻¹⁶ Ω m² along c, 59.9 along b and 60.2 along a, with a harmonic mean of 43.0."]}, "run_times": {"this_property": ["r²SCAN single point with band energies, 5 runs (20 atoms, 400 k-points, spin-polarised): from 34 s (bands at 320 k-points) to 66 s (bands at 72 k-points) on 16 vCPUs, summing to 3.9 min.", "BoltzTraP2, band interpolation and Boltzmann transport, 3 runs (20 atoms, 24 bands): from 8 s (72 irreducible k-points) to 15 s (425 irreducible k-points) on 4 vCPUs (AMD EPYC), summing to 34 s.", "Together these used 64 vCPU-minutes."]}}